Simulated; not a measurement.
{"formula": "NiInZrSe3", "space_group": "P2_1/m", "property": "relaxed structure and formation energy", "method": {"name": "r²SCAN", "program": "dft", "known_error": "On magnetic metals in our tests, it missed measured formation enthalpies by 0.08 eV per atom and volumes by 2% on average. Its competing phases and elements may have used any of our builds. Put on one zero, their energies agreed within 0.13 meV per atom in nine of ten, but about one magnetic run in fifty ended in another state."}, "notes": ["A learned potential took the relaxation's first steps, and DFT finished it. No distortion of lower symmetry was looked for, except any that an order of spins or orbitals brings, so the crystal may be unstable against one.", "The hull is built from a list of measured and predicted phases of these elements, in the same method. Most of those were relaxed by a learned potential and then loosely by DFT, which in a few left the potential's cell as it was.", "In our tests the cohesive energies of 22 transition metals missed by 0.4 eV per atom on average, and a compound carries its elements' errors in proportion.", "The states at the Fermi level are averaged over about 0.1 eV.", "A label such as Se1 counts that element's sites, in the structure's order.", "Our list of phases has no other structure of this formula, so none was compared.", "Without a U, r²SCAN can turn an insulating sulfide or selenide with moments into a metal, as r²SCAN did GaV₄S₈ in our tests, though most such metals had no gap in HSE06 either."], "caution": "Some of these results are doubtful; see the notes after them.", "values": {"formation_energy_eV_per_atom": -0.925, "energy_above_hull_meV_per_atom": 91, "cohesive_energy_eV_per_atom": 4.31, "band_gap_eV": 0.0, "states_at_fermi_level_per_eV_per_atom": 0.41, "unenhanced_sommerfeld_coefficient_mJ_per_K2_per_mol_of_atoms": 0.97, "density_g_per_cm3": 5.84, "volume_Å3_per_atom": 23.76, "magnetic_order": "antiferromagnetic", "kind_of_order_is_decided_in_this_method": false, "net_moment_μB_per_formula_unit": 0.0, "dimensions_of_bonding": 3, "is_polar": false, "nearest_neighbours_Å": {"Ni–Se": 2.37, "Zr–Se": 2.64, "In–Se": 3.13}, "neighbours": {"Ni": "4 Se (2 at 2.37, 1 at 2.40 and 1 at 2.42 Å), 2 Ni at 2.63 Å and 2 Zr at 3.01 Å [NiSe₄ tetrahedron, angles 97 to 114°]", "In": "7 Se at 3.13 to 3.30 Å", "Zr": "6 Se at 2.64 to 2.80 Å, 2 Ni at 3.01 Å and 2 Zr at 3.79 Å [ZrSe₆ octahedron, angles 83 to 98°]", "Se1": "1 Ni at 2.42 Å, 2 Zr at 2.67 Å and 3 In (1 at 3.18 and 2 at 3.30 Å)", "Se2": "3 Zr (2 at 2.75 and 1 at 2.80 Å) and 2 In at 3.13 Å", "Se3": "3 Ni (2 at 2.37 and 1 at 2.40 Å), 1 Zr at 2.64 Å and 2 In at 3.27 Å"}, "shortest_distances_of_other_pairs_Å": {"In–In": 3.79, "Ni–In": 3.86}, "lowest_mixture_of_other_formulas": [{"formula": "ZrSe2", "space_group": "P-3m1", "share_of_atoms": 0.5, "formation_energy_eV_per_atom": -1.577, "structure_is_from": "the Materials Project"}, {"formula": "InSe", "space_group": "P6_3/mmc", "share_of_atoms": 0.333, "formation_energy_eV_per_atom": -0.682, "structure_is_from": "the Materials Project"}, {"formula": "Ni", "share_of_atoms": 0.167}], "energy_above_that_mixture_meV_per_atom": 91}, "structure": {"cell": {"a": 8.816, "b": 3.788, "c": 9.159, "beta": 111.22}, "sites": [["Ni", "2e", 0.0856, 0.25, 0.0927], ["In", "2e", 0.22, 0.25, 0.7357], ["Zr", "2e", 0.6929, 0.25, 0.6697], ["Se", "2e", 0.1079, 0.25, 0.3638], ["Se", "2e", 0.5373, 0.25, 0.3437], ["Se", "2e", 0.7939, 0.25, 0.9784]], "relaxed_in": "r²SCAN", "before_relaxation": {"source": "a calculated one from the Alexandria database", "space_group": "P2_1/m", "cell": {"a": 8.892, "b": 3.785, "c": 9.283, "beta": 111.96}, "sites": [["Ni", "2e", 0.0884, 0.25, 0.0968], ["In", "2e", 0.2168, 0.25, 0.7341], ["Zr", "2e", 0.6922, 0.25, 0.6682], ["Se", "2e", 0.107, 0.25, 0.3648], ["Se", "2e", 0.5375, 0.25, 0.3433], ["Se", "2e", 0.7962, 0.25, 0.9788]]}}, "notes_on_the_results": {"notes": ["Through its 4 Se, Ni shares edges with 2 Ni, 3 In and 2 Zr, and corners with 2 Ni (Ni–Se–Ni 106°), 3 In and 1 Zr. Through its 7 Se, In shares faces with 2 In, edges with 3 Ni, 2 In and 4 Zr, and corners with 3 Ni and 6 Zr. Through its 6 Se, Zr shares edges with 2 Ni, 4 In and 4 Zr, and corners with 1 Ni and 6 In.", "The formation energy is relative to ferromagnetic fcc Ni, tetragonal In, ω-Zr (lower in r²SCAN than its usual form) and trigonal Se.", "The magnetic order is undecided, since the lowest states are too close to rank with confidence. DFT often gives a metal weak moments that the real one lacks, so this one's may not be real."]}, "run_times": {"relaxation_and_ground_state": ["The learned potential PET-OMat, first guess at the structure, which DFT may not use (12 atoms): 10 s on 4 vCPUs (Intel Xeon).", "r²SCAN single point, 2 runs (12 atoms): 22 s (120 k-points, light settings) and 31 s (36 k-points, spin-polarised) on 4 vCPUs (Intel Xeon).", "r²SCAN single point, 7 runs (spin-polarised, light settings): from 13 s (12 atoms, 120 k-points) to 2.2 min (24 atoms, 60 k-points) on 16 vCPUs, summing to 4.6 min.", "r²SCAN relaxation, 7 runs (spin-polarised): from 37 s (12 atoms, 320 k-points, 5 steps) to 3.9 min (24 atoms, 72 k-points, 6 steps) on 16 vCPUs, summing to 16 min.", "r²SCAN single point, 4 runs (spin-polarised, light settings): from 78 s (24 atoms, 60 k-points) to 5.3 min (12 atoms, 120 k-points) on 16 vCPUs (Intel Xeon), summing to 11 min.", "r²SCAN single point with band energies (24 atoms, 160 k-points, bands at 146 k-points, spin-polarised): 3.1 min on 16 vCPUs (Intel Xeon).", "Together these used 9.4 vCPU-hours."]}}